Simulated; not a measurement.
{"formula": "C13H13NO4", "space_group": "P-1", "property": "Bader charges", "method": {"name": "r²SCAN+rVV10, with Bader's analysis of the density", "program": "our DFT code", "known_error": "In our tests on over 100 crystals, our DFT code's and VASP's mean charges of an element differed by 0.01 e in the median, and by about 0.3 e at most, in perchlorates, where our DFT code's match a calculation with all the electrons."}, "notes": ["Sites are numbered by element in the order of the structure's list, and are given only where an element's atoms differ by 0.05 e or more.", "A Bader charge is not an oxidation state: in a salt it's usually smaller, and in an alloy it also counts how the atoms share the space.", "Our own script averages the atoms' charges, and gives any maximum of the density on a bond between two like atoms of a non-metal or metalloid to those atoms.", "The remaining notes are on the crystal's structure and ground state.", "In a crystal of molecules, the gap in r²SCAN+rVV10 was typically 35 to 45% narrower than by G₀W₀ in our tests."], "structure": {"cell": {"a": 6.839, "b": 7.067, "c": 11.562, "alpha": 85.63, "beta": 78.61, "gamma": 83.3}, "sites": [["C", "2i", 0.0423, 0.3376, 0.1759], ["C", "2i", 0.0787, 0.84, 0.3522], ["C", "2i", 0.0755, 0.3243, 0.2905], ["C", "2i", 0.2095, 0.7601, 0.1567], ["C", "2i", 0.1915, 0.2667, 0.0839], ["C", "2i", 0.251, 0.7567, 0.3883], ["C", "2i", 0.2578, 0.2385, 0.3163], ["C", "2i", 0.3834, 0.674, 0.1886], ["C", "2i", 0.3744, 0.1857, 0.1085], ["C", "2i", 0.4081, 0.6722, 0.306], ["C", "2i", 0.3973, 0.9275, 0.7497], ["C", "2i", 0.4098, 0.1685, 0.2242], ["C", "2i", 0.4021, 0.4174, 0.6598], ["H", "2i", 0.039, 0.6215, 0.6375], ["H", "2i", 0.0506, 0.0936, 0.5896], ["H", "2i", 0.0989, 0.5982, 0.8452], ["H", "2i", 0.0699, 0.0891, 0.7875], ["H", "2i", 0.1799, 0.7673, 0.0678], ["H", "2i", 0.2259, 0.1755, 0.9267], ["H", "2i", 0.2648, 0.7626, 0.4797], ["H", "2i", 0.2737, 0.371, 0.7231], ["H", "2i", 0.3894, 0.3817, 0.5718], ["H", "2i", 0.4195, 0.1506, 0.4262], ["H", "2i", 0.3935, 0.5728, 0.6623], ["H", "2i", 0.5011, 0.6084, 0.1224], ["H", "2i", 0.4924, 0.1311, 0.0385], ["O", "2i", 0.1504, 0.2812, 0.9728], ["O", "2i", 0.2819, 0.2215, 0.4295], ["O", "2i", 0.2662, 0.9948, 0.8348], ["O", "2i", 0.3707, 0.9389, 0.6441], ["N", "2i", 0.0626, 0.8407, 0.2386]], "relaxed_in": "r²SCAN+rVV10", "starting_structure": "a measured one from the Crystallography Open Database"}, "values": {"mean_charges_e": {"C": 0.28, "H": 0.21, "O": -1.25, "N": -1.39}, "charges_of_unlike_sites_e": {"C1": -0.02, "C2": 0.49, "C3": -0.02, "C4": 0.49, "C5": 0.54, "C6": 0.02, "C7": 0.57, "C8": 0.02, "C9": -0.04, "C10": 0.01, "C11": 1.68, "C12": -0.03, "C13": -0.03, "H1": 0.05, "H2": 0.17, "H3": 0.08, "H4": 0.56, "H5": 0.15, "H6": 0.64, "H7": 0.1, "H8": 0.04, "H9": 0.07, "H10": 0.64, "H11": 0.06, "H12": 0.09, "H13": 0.06, "O1": -1.23, "O2": -1.22, "O3": -1.29, "O4": -1.26}, "mean_basin_volumes_Å3": {"C": 9.4, "H": 5.1, "O": 16.5, "N": 13.0}}, "ground_state": {"method": "r²SCAN+rVV10", "program": "our DFT code", "energy_above_hull_meV_per_atom": 172, "magnetic_order": "none"}, "notes_on_the_results": {"notes": ["The remaining notes are on the crystal's structure and ground state.", "Its volume ends 8% smaller than in the measured structure from which it began. The calculation leaves out thermal and zero-point expansion."]}, "run_times": {"this_property": ["Our DFT code, r²SCAN+rVV10 single point with Bader charges (62 atoms, 84 k-points): 53 s on 16 vCPUs (Intel Xeon)."]}}